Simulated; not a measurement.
{"fragment": "AlHI2", "formula": "AlHI2", "face": "θ-CuAl₂(001)", "about": "Part of a network of reactions for the thermal atomic layer deposition of CuAl2 on itself. The slab was cut from the crystal at rev-vdW-DF2's lattice (a = 6.044, c = 4.870 Å), and is 7.1 Å thick, with its lowest 55% of atoms held and Al outermost. In rev-vdW-DF2 it had the lowest surface energy of 29 endings of 9 low-index faces that aren't polar, each in its smallest cell, at chemical potentials midway between those of the film's equilibria with its two neighbouring solids. In rev-vdW-DF2's tests of this slab with Cl, CO and an adatom, a finer k-mesh than the energies' moved an energy of adsorption by up to 0.07 eV (5.8%), a wider cell (where the site was the same) by 0.02 eV (1.8%), and more held layers by 0.10 eV (8.0%), where the percentages are of those energies' mean size. The film is taken to be this form of the crystal, though it may grow in another, or be amorphous.", "method": "Plane-wave PAW DFT. rev-vdW-DF2 made the structures and vibrations, from starts that learned potentials proposed, and r²SCAN+rVV10, optB88-vdW and RPBE are single points on those structures. optB88-vdW is close kin to rev-vdW-DF2, so their agreement shows little, and RPBE has no dispersion, so it binds large fragments too weakly. A star marks what is adsorbed. Each fragment is alone in its cell on a clean face, where a film that grows is crowded and rough. Energies are electronic, with no zero-point energy unless they say so. The slab is Al64Cu24, with its lowest 48 atoms held, in a cell of 1.46 nm² by 25 Å, with a dipole correction. Its k-mesh is 3×3 for structures and 3×3 for energies, which are extrapolated from a Gaussian smearing of 0.2 eV. Each energy had a search for lower electronic states. rev-vdW-DF2's also tested for a magnet, and the other methods have spin only where it found one. Free molecules and solids were relaxed in rev-vdW-DF2 too, in cells and meshes of their own, and each method has one cutoff for them and the slab. Atoms count as bonded within 1.22 times the sum of their covalent radii plus 0.1 Å, and hollows of different stacking aren't told apart. Wavenumbers are with the slab held still, so by the reduced mass the stretch of a bond to one of its atoms is too low, by up to about half where that atom is much the lighter.", "search": "The learned potential PET-MAD relaxed 112 starts, which were made by docking it at random sites. It then tried 64 changes to the lowest. Another learned potential relaxed 144 more starts. DFT relaxed 5 of the proposed structures.", "known_errors": ["Against 9 binding energies of H, O and small molecules on Ru, Rh and Ir, derived from measurements, the mean absolute error was 0.33 eV (29% of the mean size) in rev-vdW-DF2, 0.49 (43%) in r²SCAN+rVV10, 0.33 (29%) in optB88-vdW and 0.29 (25%) in RPBE. In rev-vdW-DF2, all of them were too strong. RPBE's error is mostly that of NH₃ and two alkanes, which it binds too weakly or not at all. In rev-vdW-DF2, 7 differences between them of over 0.2 eV (0.61 on average) were 25% off, and 100% had the right sign. So rev-vdW-DF2 missed our pass mark (0.2 eV and 25%, with differences under 50% off and 85% right in sign). Trends between faces are barely tested. No measured case had a halogen, a precursor or a large ligand, or was on Mo or a compound.", "In all 26 whole reactions that were checked against tabulated enthalpies (of metal halides, carbonyls and RuO₄), all four methods put the way from the gaseous precursor to the film too far uphill, by a mean 1.6 to 1.9 eV a molecule (47% to 57% of the mean size). Their spread doesn't show this error, and how it's shared among the steps is unknown.", "A random 75 early fragments were searched again, about three times as hard and from another seed. In rev-vdW-DF2 that found a state over 0.1 eV lower (3% of a mean formation energy) in 6 of them, by at most 0.8 eV. The larger ones among them had had about 50 to 65 starts on PET-MAD, where later ones have 112."], "first_starts_that_became_something_else_on_PET-MAD": {"AlHI* + I*": 10, "AlH* + 2 I*": 2, "AlI2* + H*": 2}, "adsorption_energy_eV": {"reaction": "AlHI2(g) → AlHI2*", "rev-vdW-DF2": -2.03, "r²SCAN+rVV10": -2.17, "optB88-vdW": -2.06, "RPBE": -1.26, "range": "0.91 eV, 48% of their mean size (0.14 eV without RPBE)", "signs": "agree"}, "formation_energy_eV": {"reaction": "Al(solid) + 2 HI(g) → AlHI2* + 0.5 H2(g)", "rev-vdW-DF2": -3.45, "r²SCAN+rVV10": -3.62, "optB88-vdW": -3.7, "RPBE": -2.7, "range": "1.00 eV, 30% of their mean size (0.25 eV without RPBE)", "signs": "agree"}, "desorption": {"about": "Whole, by detailed balance with an ideal gas, assuming that every collision sticks with no barrier, on 15 sites a nm². It may react sooner. The adsorbate's atoms vibrate harmonically on a rigid slab, with imaginary modes and those under 50 cm⁻¹ raised to that, which understates the entropy of what is loosely bound.", "°C": [200, 300, 400], "rev-vdW-DF2_zero_point_change_on_adsorbing_eV": 0.04, "free_energy_of_adsorption_at_10_Pa_eV": {"rev-vdW-DF2": [-0.66, -0.39, -0.13], "r²SCAN+rVV10": [-0.81, -0.54, -0.27], "optB88-vdW": [-0.7, -0.43, -0.16], "RPBE": [0.1, 0.37, 0.64]}, "log10_rate_constant_per_s": {"rev-vdW-DF2": [-3.4, 0.2, 2.7], "r²SCAN+rVV10": [-4.9, -1.1, 1.6], "optB88-vdW": [-3.8, -0.1, 2.4], "RPBE": [4.8, 6.9, 8.4], "range": [9.7, 8.0, 6.8], "range_without_RPBE": [1.5, 1.3, 1.1]}}, "in_rev-vdW-DF2": {"bonded": "Al to 2 Al; H to 1 Al; I to 1 Al (×2)", "bonds_to_the_slab_Å": {"Al1–Al(s)": [2.56, 2.68], "H2–Al(s)": [1.76], "I3–Al(s)": [3.13], "I4–Al(s)": [3.15]}, "own_bonds_Å": {"Al1–H2": 1.73, "Al1–I3": 2.59, "Al1–I4": 2.59}, "bader_charge_e": -1.18, "bader_charges_e": {"Al1": 1.07, "H2": -0.86, "I3": -0.69, "I4": -0.69}, "work_function_eV": {"clean": 4.06, "with_it": 4.26}, "largest_move_of_a_slab_atom_Å": 0.33, "wavenumbers_cm-1": "22 26 29 36 45 98 173 304 328 608 1187 1303", "poses_and_their_eV_above_it_on_the_structures_mesh": [["Al to 2 Al; H to 1 Al; I to 1 Al (×2)", 0.0], ["Al to 4 Al and 1 Cu; H to 1 Al; I to 1 Al (×2)", 0.04], ["Al to 3 Al; H to 1 Al; I to 1 Al", 0.11]], "structure_Å": "Al1 0.00 0.00 2.15; H2 1.20 1.20 1.82; I3 1.60 -1.74 3.21; I4 -1.74 1.59 3.22; Al(s) -0.91 -0.91 -0.06; Al(s) 1.19 1.18 0.06; Al(s) 2.11 -2.05 0.14; Al(s) -2.05 2.10 0.14"}, "run_times": ["a search for a fragment's poses with the learned potential PET-MAD (92 atoms): 403 s on 16 vCPUs (AMD EPYC).", "relaxations with a learned potential, and not DFT (92 atoms): 16 s on one shared H100.", "rev-vdW-DF2 relaxation of a slab, 6 runs (88 to 92 atoms): 45 to 198 s each on 16 vCPUs (AMD EPYC).", "rev-vdW-DF2 single point on a slab, with a search for lower electronic states, 4 runs (88 to 92 atoms): 29 to 411 s each on 16 vCPUs (AMD EPYC).", "r²SCAN+rVV10 single point on a slab, with a search for lower electronic states, 2 runs (88 to 92 atoms): 112 to 207 s each on 16 vCPUs (AMD EPYC).", "optB88-vdW single point on a slab, with a search for lower electronic states, 2 runs (88 to 92 atoms): 32 to 64 s each on 16 vCPUs (AMD EPYC).", "RPBE single point on a slab, with a search for lower electronic states, 2 runs (88 to 92 atoms): 34 to 62 s each on 16 vCPUs (AMD EPYC).", "rev-vdW-DF2 force constants of an adsorbate by finite differences in the DFT code (92 atoms): 634 s on 16 vCPUs (AMD EPYC)."]}